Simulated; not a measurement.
{"formula": "HgSO4·3H2O", "space_group": "Cc", "property": "spin–orbit splittings at the band edges", "method": {"name": "r²SCAN with spin–orbit coupling", "program": "dft", "known_error": "In our tests on 11 semiconductors with no atom heavier than tellurium, r²SCAN's split-off energies were typically 5% under the measured ones (in Carrier and Wei, arXiv:cond-mat/0403409), while its gaps are usually too narrow, and its spin splittings have had only one test against measurement (Sakano et al., arXiv:1205.3005)."}, "notes": ["The bands, and so the gap, were made self-consistent with spin–orbit coupling, with no atom moved.", "Coordinates of k are in the reciprocal axes of the conventional cell.", "The remaining notes are on the crystal's structure and ground state.", "The gap in r²SCAN+rVV10 is typically 20 to 30% too narrow, by our tests."], "structure": {"cell": {"a": 5.803, "b": 13.212, "c": 7.695, "beta": 92.92}, "sites": [["Hg", "4a", 0, 0.1227, 0], ["H", "4a", 0.0495, 0.3321, 0.5304], ["H", "4a", 0.1088, 0.1096, 0.3664], ["H", "4a", 0.1674, 0.3037, 0.7158], ["H", "4a", 0.2475, 0.1982, 0.2836], ["H", "4a", 0.3943, 0.0788, 0.7879], ["H", "4a", 0.4151, 0.0209, 0.9692], ["S", "4a", 0.2334, 0.3764, 0.0706], ["O", "4a", 0.0255, 0.4376, 0.1003], ["O", "4a", 0.1841, 0.2965, 0.9398], ["O", "4a", 0.1824, 0.2979, 0.5892], ["O", "4a", 0.2064, 0.1266, 0.2698], ["O", "4a", 0.3093, 0.3268, 0.2374], ["O", "4a", 0.3589, 0.0846, 0.912], ["O", "4a", 0.4201, 0.4428, 0.0096]], "relaxed_in": "r²SCAN+rVV10", "starting_structure": "a guess, made by putting other elements into another crystal's structure, and relaxing or resizing it with learned potentials"}, "values": {"r²SCAN_gap_without_the_coupling_eV": 3.2, "r²SCAN_gap_with_the_coupling_eV": 3.16, "valence_top_at": "zone-boundary point k = (0, 1, 0)", "conduction_bottom_at": "Γ", "valence_spin_splitting_meV": 0, "valence_spin_splitting_coefficient_α_eV_Å": "under 0.05", "conduction_spin_splitting_meV": 0, "conduction_spin_splitting_coefficient_α_eV_Å": "under 0.05"}, "ground_state": {"method": "r²SCAN+rVV10", "program": "dft", "energy_above_hull_meV_per_atom": 5, "magnetic_order": "none"}, "notes_on_the_results": {"notes": ["Without the coupling, neither edge is a threefold level that lies clear of the other bands, so no split-off energy is given.", "Spins at the valence edge: the band's two branches lie within 1 meV of each other. Near the zone-boundary point k = (0, 1, 0) they have no splitting that is linear in k, or one with a coefficient under 0.05 eV Å. The fit gives about 0.036, which is too small to be resolved here.", "Spins at the conduction edge: the band's two branches lie within 1 meV of each other. Near Γ they have no splitting that is linear in k, or one with a coefficient under 0.05 eV Å. The fit gives about 0.014, which is too small to be resolved here."]}, "run_times": {"this_property": ["r²SCAN single point (30 atoms, 45 k-points): 30 s on 4 vCPUs (Intel Xeon).", "r²SCAN single point (30 atoms, 160 k-points): 21 s on 16 vCPUs (Intel Xeon).", "r²SCAN single point with band energies, 2 runs (30 atoms, 45 k-points): 9 s (bands at 10 k-points) and 32 s (bands at 64 k-points) on 16 vCPUs (Intel Xeon).", "r²SCAN+SOC single point with band energies (30 atoms, 45 k-points, with a search for the band edges over many further k-points): 87 s on 16 vCPUs (Intel Xeon).", "Together these used 42 vCPU-minutes."]}}